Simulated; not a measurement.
{"formula": "Al2S3", "space_group": "I4_1/amd", "property": "point defect", "of": {"defect": "Ti on Al's site", "site": ["Al", "16h", 0, 0.0204, 0.6683]}, "method": {"name": "DD-RSH-CAM supercell at one k-point, with the atoms held where r²SCAN left them after a search in PBEsol, and corrected for its size", "program": "Our DFT code for the hybrid's energies, with VASP 6.6.1 for the search and the defect's orbitals, our DFT code for the band gap and the permittivities, and pydefect 0.10.1 for the correction", "known_error": "Only four levels of V to Ni in semiconductors were checked, which were 0.5 eV from measured ones on average and up to 1.2. Those checks against measurement, and any on this hybrid's levels in the notes, took its energies from VASP, and weren't repeated with our DFT code's, which are used here."}, "notes": ["Where Ti has a partly filled d or f shell, its levels are less sure, since its structures and spins come from semilocal functionals, and a hybrid too can misplace such a shell.", "Each charge's spin was chosen at a k-point that splits degenerate levels, and in PBEsol unless another came close there, so a higher one may be the true one. Only the nearest neighbours are listed, so longer bonds may be left out.", "The remaining notes are on the crystal's structure and ground state.", "The gap in r²SCAN is typically 20 to 30% too narrow, by our tests."], "structure": {"origin_choice": 2, "cell": {"a": 7.049, "c": 29.966}, "sites": [["Al", "8c", 0, 0, 0], ["Al", "8e", 0, 0.25, 0.2047], ["Al", "16h", 0, 0.0204, 0.6683], ["S", "16h", 0, 0.0072, 0.7496], ["S", "16h", 0, 0.013, 0.078], ["S", "16h", 0, 0.0192, 0.4131]], "relaxed_in": "r²SCAN", "starting_structure": "a calculated one from the Materials Project"}, "values": {"host_band_gap_eV": 3.07, "stable_charges": [1, 0, -1], "transition_levels": [{"charges": "+1/0", "above_valence_band_eV": 0.9, "below_conduction_band_eV": 2.18}, {"charges": "0/-1", "above_valence_band_eV": 2.73, "below_conduction_band_eV": 0.34}]}, "ground_state": {"method": "r²SCAN", "program": "our DFT code", "energy_above_hull_meV_per_atom": 0, "magnetic_order": "none"}, "notes_on_the_results": {"notes": ["Charges from +1 to −3 were calculated, in a supercell of 80 atoms whose images lie 10.0 Å apart. There, at one mean-value k-point, away from Γ, VASP relaxed 22 defect structures with PBEsol, and then, with r²SCAN, the best at each charge that the defect held. A relaxation stops, often at its first step in the second functional, once it is predicted to gain under 4 meV more in the first or 8 meV in the second, and that gain is counted. One that runs out of steps may have up to 50 meV left. The size correction (after Kumagai and Oba) uses a static permittivity of 10.2 to 10.7 by axis. Of three sites it is on the one that is lowest at a charge of +1, by 0.10 and 0.65 eV in PBEsol. Its other charges were started only there, and on another site its levels may differ.", "VASP then ran DD-RSH-CAM on four of the defect's structures and on the perfect cell, with the atoms held. Those are the states that were stable in r²SCAN or might become so, with any other spin that lay lowest in PBEsol but that neither of the two could hold, and the hybrid hasn't tested any other charge. The valence-band top is the perfect cell's highest level, moved by r²SCAN's step from its k-point to the true top, and the gap of 3.1 eV is DD-RSH-CAM's by our DFT code. DD-RSH-CAM's share of exact exchange falls from 100% at short range to 18% at long range, which is the inverse of the crystal's electronic permittivity, and is half way between at 0.4 Å. Our DFT code then ran each of VASP's DD-RSH-CAM supercells again, with its own PAW files, starting from VASP's spins, and sought no other spin. The hybrid's energies and forces, the potentials for its size corrections and the perfect cell's levels are all our DFT code's. VASP's runs give only the shapes and heights of the defect's orbitals, which decide whether a state counts, and the atoms' shares of the spin.", "As the Fermi level rises through the gap, the defect's charge goes from +1 to 0, then −1. (+1/0) lies 0.90 eV above the valence-band top and 2.18 eV below the conduction-band bottom. (0/−1) lies 2.73 eV above the valence-band top and 0.34 eV below the conduction-band bottom.", "Counting from the valence-band top, the study from r²SCAN's energies, in HSE06's gap of 2.6 eV, has (+1/0) at 1.28 eV; (0/−1) at 2.51 eV. That puts (+1/0) 1.30 eV and (0/−1) 0.08 eV below HSE06's conduction-band bottom.", "At a charge of +1, it has 6 S at 2.30 to 2.62 Å, where Al had 6 S at 2.33 to 2.51 Å. At a charge of 0, with one unpaired electron and 92% of the atoms' spin on one Ti, it has 6 S at 2.41 to 2.59 Å, where Al had 6 S at 2.33 to 2.51 Å. At a charge of −1, with two unpaired electrons and 91% of the atoms' spin on one Ti, it has 6 S at 2.47 to 2.57 Å, where Al had 6 S at 2.33 to 2.51 Å.", "In DD-RSH-CAM some of the charge is in a band at a charge of −3, so that state is left out."]}, "run_times": {"this_property": ["Our DFT code, r²SCAN DFPT permittivity and Born charges with their ground state (40 atoms, 25 k-points, further k-points of its own for the field's response): 43 s on 16 vCPUs (AMD EPYC).", "Our DFT code, RPA@r²SCAN dielectric matrix at one q-point with its ground state (40 atoms, 9 k-points, 3,105 empty bands, 100 eV screening cutoff): 8.8 min on 16 vCPUs (AMD EPYC).", "Our DFT code, DD-RSH-CAM single point (40 atoms, 25 k-points): 1.7 min on 32 vCPUs (Intel Xeon).", "Our DFT code, DD-RSH-CAM's screened stand-in single point with band energies (40 atoms, 25 k-points, bands at 1 k-point): 2.9 min on 32 vCPUs (Intel Xeon).", "Our DFT code, r²SCAN single point (40 atoms, 25 k-points): 17 s on 4 vCPUs (AMD EPYC).", "Our DFT code, HSE06 single point with band energies (40 atoms, 25 k-points, bands at 1 k-point): 2.5 min on 32 vCPUs (AMD EPYC).", "Our DFT code, r²SCAN single point with band energies (40 atoms, 25 k-points, bands at 4 k-points): 9 s on 16 vCPUs (AMD EPYC).", "Our DFT code, r²SCAN DFPT Γ-point phonons, permittivity and Born charges with their ground state (40 atoms, 25 k-points, further k-points of its own for the field's response): 2.0 min on 16 vCPUs (AMD EPYC).", "pydefect, finite-size charge corrections, 29 runs: 2 to 7 s each on 4 vCPUs, summing to 73 s.", "Our DFT code, DD-RSH-CAM single point of a supercell, 5 runs (80 atoms, 1 k-point): from 1.9 min to 8.3 min (spin-polarised) on 4 vCPUs (Intel Xeon), summing to 26 min.", "Its runs, timed or not, include those on the perfect crystal, and the semilocal search for the defect's structures."]}}